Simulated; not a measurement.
{"formula": "C14H8Mn2MoN12", "space_group": "P-1", "property": "refractive index and optical absorption", "method": {"name": "r²SCAN+rVV10 by independent particles, moved to HSE06's gap, without excitons, local fields, phonons or spin–orbit coupling", "program": "dft", "known_error": "We have no test on magnets, and in our tests on 54 other crystals with direct gaps over 1.2 eV, it missed the refractive index measured below the gap by 3% on average."}, "notes": ["In a magnet one shift for all transitions is crude, and those within an ion's own shell, which colour many such crystals, are missing.", "The onsets share the error of HSE06's gap. In our tests on 44 magnetic insulators of 3d metals, HSE06 missed the measured gap, mostly an edge of absorption, by 0.7 eV on average, and was usually too wide.", "Coordinates of k are in the reciprocal axes of the conventional cell.", "The remaining notes are on the crystal's structure and ground state.", "Without a U, the gap in r²SCAN+rVV10 of a compound with moments on an open d shell can be several times too narrow.", "r²SCAN+rVV10 can choose the wrong magnetic order, or give one to a crystal that really has none."], "caution": "The crystal's structure or ground state is in some doubt; see the notes after the results.", "structure": {"cell": {"a": 9.714, "b": 9.786, "c": 10.755, "alpha": 95.07, "beta": 104.51, "gamma": 102.31}, "sites": [["Mn", "2i", 0.1151, 0.2334, 0.4726], ["Mn", "2i", 0.3467, 0.7161, 0.1972], ["Mo", "2i", 0.426, 0.7348, 0.7127], ["C", "2i", 0.0124, 0.6205, 0.1955], ["C", "2i", 0.0314, 0.6821, 0.0109], ["C", "2i", 0.0591, 0.97, 0.2492], ["C", "2i", 0.0707, 0.9338, 0.3707], ["C", "2i", 0.127, 0.3986, 0.8819], ["C", "2i", 0.1604, 0.1203, 0.7321], ["C", "2i", 0.2095, 0.772, 0.6761], ["C", "2i", 0.2742, 0.5368, 0.633], ["C", "2i", 0.3569, 0.7321, 0.5064], ["C", "2i", 0.3766, 0.1667, 0.137], ["C", "2i", 0.3995, 0.2502, 0.3738], ["C", "2i", 0.3728, 0.7272, 0.8951], ["C", "2i", 0.4691, 0.9608, 0.7235], ["C", "2i", 0.4789, 0.4373, 0.2321], ["N", "2i", 0.068, 0.1228, 0.6188], ["N", "2i", 0.0873, 0.0645, 0.8131], ["N", "2i", 0.1123, 0.3591, 0.9979], ["N", "2i", 0.0886, 0.7808, 0.6478], ["N", "2i", 0.1107, 0.6707, 0.1275], ["N", "2i", 0.1877, 0.4324, 0.5824], ["N", "2i", 0.2663, 0.1096, 0.0619], ["N", "2i", 0.298, 0.2389, 0.4144], ["N", "2i", 0.3228, 0.7247, 0.394], ["N", "2i", 0.3531, 0.7264, -0.0027], ["N", "2i", 0.4258, 0.5308, 0.2061], ["N", "2i", 0.4964, 0.9162, 0.2616], ["H", "2i", 0.0486, 0.6027, 0.2946], ["H", "2i", 0.0743, 0.7174, 0.9329], ["H", "2i", 0.1406, 0.0146, 0.2026], ["H", "2i", 0.1383, 0.0601, 0.9086], ["H", "2i", 0.1679, 0.939, 0.4478], ["H", "2i", 0.196, 0.3595, 0.0758], ["H", "2i", 0.2326, 0.4368, 0.8661], ["H", "2i", 0.2783, 0.1551, 0.7569]], "relaxed_in": "r²SCAN+rVV10", "starting_structure": "a measured one from the Crystallography Open Database"}, "values": {"refractive_index_at_long_wavelengths": 1.78, "electronic_permittivity": 3.16, "refractive_index_at_589_nm": 1.82, "refractive_index_at_589_nm_by_polarisation": {"at 20° from b": 1.74, "at 14° from c": 1.84, "at 32° from a": 1.87}, "birefringence_at_long_wavelengths": 0.129, "birefringence_at_589_nm": 0.136, "abbe_number": 25, "onset_of_direct_absorption_at_1_per_μm_eV": 3.5, "onset_above_band_gap_eV": 0.14, "onset_of_direct_absorption_at_10_per_μm_eV": 4.54, "direct_absorption_at_589_nm_per_μm": 0, "efficiency_of_an_ideal_solar_cell_0.5_μm_thick_by_direct_absorption_percent": 1.0}, "ground_state": {"method": "r²SCAN+rVV10", "program": "dft", "energy_above_hull_meV_per_atom": 297, "magnetic_order": "antiferromagnetic"}, "notes_on_the_results": {"notes": ["Every transition is moved up by 1.33 eV, which makes the least direct gap 3.42 eV, as in HSE06. The band gap in HSE06 is 3.36 eV, and without phonons nothing is absorbed between the two.", "The transition across r²SCAN+rVV10's least direct gap, at the zone-boundary point k = (−0.5, 0.5, 0.5), is weak: its Kane energy 2|p|²/m is 0.03 eV, as a mean over polarisations. The first transition at that point whose mean Kane energy is 1 eV or more lies 2.75 eV higher.", "Some polarisation reaches 1 per μm at 3.45 eV, and at 3.82 eV all of them do, a spread of 0.38 eV. The first polarisation lies along c and the last at 36° from b, 87° apart. In between, the strongest absorption falls back to 0.93 per μm, at 3.74 eV.", "Up to 10 eV, the mean ε₂, smoothed by 0.1 eV, has peaks of 1.3 at 4.7 eV, 3.8 at 7.7 eV and 3.0 at 9.5 eV.", "The remaining notes are on the crystal's structure and ground state.", "The crystal's relaxation moved far from the starting structure."]}, "run_times": {"this_property": ["HSE06 single point with band energies (74 atoms, 6 k-points, bands at 6 k-points, spin-polarised): 2.2 min on 32 vCPUs (AMD EPYC).", "r²SCAN+rVV10 single point with independent-particle optics (74 atoms, 48 k-points, 407 bands, k·p interpolation between the k-points, spin-polarised): 7.3 min on 16 vCPUs (AMD EPYC).", "r²SCAN+rVV10 single point with independent-particle optics (74 atoms, 48 k-points, 1 k-point for the optics, 132 empty bands, spin-polarised): 9.6 min on 16 vCPUs (AMD EPYC).", "Together these used 5.7 vCPU-hours."]}}